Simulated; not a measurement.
{"film": "amorphous In–Ga oxide (In:Ga = 1:5)", "defect": "one added H", "method": "Plane-wave PAW DFT in VASP 6.6.1, with the potentials In_d, Ga_d_GW, Zn, O and H, at 450 eV, in a periodic amorphous cell of about 72 metal atoms, made self-consistent at the one k-point (¼, ¼, ¼). Each run begins with a rough one in PBEsol, which in a charged cell gives a BRMIX warning, as it starts from neutral atoms. Every run is a single point at a structure that r²SCAN relaxed in our DFT code, in a cell that a learned potential had quenched. A defect's structure is a minimum from a search about one site. It needn't be the lowest there, nor its charge the stable one. The cell has one defect for about 100 O, and a uniform background cancels any charge. Its O are matched to the perfect film's by the least movement, which also names any vacant site, and a distance from the defect is from the nearest of that site and its H. r²SCAN and LAK are meta-GGAs, and HSE06 is a screened hybrid. A quadrupole coupling, as NMR sees it, is C_Q = eQV_zz/h, where V_zz is the largest principal value in size of the electric field gradient at the nucleus, with the atoms at rest and no spin. η is that tensor's asymmetry, from 0 to 1, and near 1 the sign of C_Q means little. Q is 2.85783 for ²H, −25.58 for ¹⁷O, 772 for ¹¹⁵In, 107 for ⁷¹Ga and 122 for ⁶⁷Zn, in mb (Pyykkö, Mol. Phys. 116, 1328, 2018), the last good to 8%. The cores are frozen, so their polarisation is left out. The atoms described are any H, any hydroxyl's O, the nearest metal to any H on metal and, where electrons are trapped, the nearby metal or pair of metals whose spheres gain most s electrons in r²SCAN. Beside an H, those must also match the metals that hold the electrons in our DFT code. If that leaves no O or no metal, the most changed one is added, which is that within 4 Å whose 1s level the defect moves most, up or down. In, Ga and Zn count as bonded to O within 2.65, 2.35 and 2.5 Å, and to H within 2.45, 2.2 and 2.25, and H to O within 1.3.", "film's_making": "The film is modelled by 8 cubic, periodic and stoichiometric cells of 180 atoms, with no surface and no hydrogen of their own. A learned potential cooled each from a melt, at 10 K/ps from 1,900 to 700 K, at no pressure. r²SCAN relaxed the cells to zero pressure, though a cube keeps a shear stress of about 1 GPa, and aged them: it put a vacancy (neutral, and +2) or a proton at each O, or a hydride beside each metal atom, relaxed, undid that and relaxed again, and kept any form that was over 0.04 eV lower with no O–O or metal–metal bond. A wider search can still find lower ones. A sputtered or ALD film isn't made so, and its structure may differ.", "known_errors": "Against PySCF's r²SCAN with all electrons in 11 small molecules, the gradients at In, Ga and Zn were on average 10 to 12% too small with the usual potentials, and 2 to 4% with semicore ones, which free the next s and p shells. With either they were about 4% too small at O, and 3% too large at H. In four cells of amorphous InGaZnO₄, semicore potentials raised In's by 10%, Ga's by 9% and Zn's by 4%. No value here is corrected for that. In five defects' cells with the usual potentials, a cutoff of 600 eV or four k-points moved an element's in r²SCAN by under 1% on average. No larger cell was tried, and no second code has repeated a film.", "lab_check": "Against seven measured couplings of Zn, Ga and O in crystalline oxides and hydroxides, r²SCAN's median miss was 20%, which misses our bar of 15%, LAK's 20% and HSE06's 18%. r²SCAN's were 20 to 26% too small at three Ga, 43% at the one Zn, and up to 17% too large at three O. With semicore potentials, which we tried afterwards, its median miss was 18%. We found none at In or H, or in a film.", "series": "Quadrupole couplings: added H atoms in amorphous In–Ga oxide (In:Ga = 1:5)", "cell": {"name": "cell 2, site 84", "atoms_with_no_defect": "In12 Ga60 O108", "side_Å": 12.98, "film's_density_g/cm³": 5.5}, "charge": "+1", "hydrogen_is": "a hydroxyl", "atoms_within_4_Å_of_the_defect_or_described_below,_by_their_numbers_in_this_cell,_xyz_in_Å": "H 180: 0.00 0.00 0.00; O 158: 0.65 -0.76 0.08; O 149: -1.13 1.30 -0.14; Ga 22: 0.41 -0.95 2.02; Ga 58: 2.36 -0.13 -0.50; O 156: -1.28 -0.32 2.08; Ga 25: -1.74 0.66 -1.74; O 122: 2.11 1.70 -0.54; O 84: 1.35 0.93 2.32; In 0: -0.09 3.08 0.05; O 91: -0.33 0.98 -2.95; O 90: -2.05 -1.15 -2.07; In 5: -0.38 -2.50 -2.03; In 10: -2.53 1.33 1.58; O 137: -1.06 -3.18 -0.19; O 178: 3.36 -0.64 0.92; O 167: 2.82 -0.94 -2.07; O 160: -0.09 -2.92 2.17; O 173: -0.88 2.68 2.34; O 143: 1.40 -3.41 -1.04; Ga 60: 0.60 -3.81 0.68; O 133: -3.88 0.68 0.00; O 83: 1.78 -1.46 3.20", "nuclei": [{"nucleus": "²H of atom 180", "is": "a hydroxyl's H", "neighbours_(and_how_many_O_each_metal_has)": "nearest O at 0.999 and 1.73 Å; its O has Ga at 1.91 Å (4 O), Ga at 1.97 Å (5 O)", "C_Q_MHz": {"r²SCAN": 0.197, "LAK": 0.195, "HSE06": 0.197}, "η": {"r²SCAN": 0.07, "LAK": 0.08, "HSE06": 0.07}}, {"nucleus": "¹⁷O of atom 158", "is": "a hydroxyl's O", "neighbours_(and_how_many_O_each_metal_has)": "Ga at 1.91 Å (4 O), Ga at 1.97 Å (5 O); H at 0.999 Å", "from_the_defect_Å": 1.0, "in_the_perfect_film": "Ga at 1.84 Å (4 O), Ga at 1.87 Å (5 O), In at 2.39 Å (6 O)", "moved_from_there_Å": 0.32, "in_the_perfect_film_in_r²SCAN": {"C_Q_MHz": 5.71, "η": 0.48}, "C_Q_MHz": {"r²SCAN": 4.92, "LAK": 4.91, "HSE06": 5.0}, "η": {"r²SCAN": 0.78, "LAK": 0.89, "HSE06": 0.76}}, {"nucleus": "⁷¹Ga of atom 58", "is": "the most changed metal within 4 Å", "neighbours": "O at 1.81, 1.82, 1.85 and 1.91 Å; nearest metal Ga at 3.17 Å", "from_the_defect_Å": 2.41, "in_the_perfect_film": "O at 1.84, 1.84, 1.85 and 1.87 Å; nearest metal Ga at 3.06 Å", "moved_from_there_Å": 0.11, "in_the_perfect_film_in_r²SCAN": {"C_Q_MHz": -6.0, "η": 0.41}, "C_Q_MHz": {"r²SCAN": 14.8, "LAK": 15.0, "HSE06": 15.6}, "η": {"r²SCAN": 0.24, "LAK": 0.24, "HSE06": 0.24}}], "other_atoms_within_4_Å": {"columns": "the atom (and its neighbours), its distance from the defect in Å, C_Q in MHz in the perfect film in r²SCAN, the same here in r²SCAN, LAK and HSE06, and η here in r²SCAN", "rows": ["O 149 (In2Ga) 1.73 5.88 -4.37 -4.18 -4.51 0.62", "Ga 22 (5 O) 2.27 25.6 -27.3 -27.6 -28.3 0.18", "O 156 (In2Ga) 2.46 5.04 5.08 4.66 5.34 0.80", "Ga 25 (4 O) 2.55 -18.0 -13.7 -13.8 -14.1 0.80", "O 122 (InGa2, was In2Ga2) 2.76 3.39 3.15 2.93 3.24 0.94", "O 84 (In2Ga2) 2.84 1.77 2.13 1.99 2.23 0.74", "In 0 (5 O, was 6 O) 3.08 -429 -355 -352 -373 0.33", "O 91 (Ga3) 3.13 4.99 4.80 4.46 4.97 0.50", "O 90 (InGa2) 3.13 5.67 5.79 5.41 6.00 0.50", "In 5 (5 O, was 6 O) 3.24 244 328 324 344 0.60", "In 10 (6 O) 3.26 98 76 75 80 0.55", "O 137 (InGa2) 3.36 5.29 5.31 4.95 5.49 0.59", "O 178 (Ga2, was Ga3) 3.54 -4.98 -5.10 -4.78 -5.33 0.57", "O 167 (InGa2) 3.62 5.65 5.62 5.25 5.83 0.64", "O 160 (Ga3) 3.64 5.35 5.57 5.38 5.66 0.56", "O 173 (In3Ga) 3.67 2.50 2.32 2.13 2.45 0.37", "O 143 (In2Ga2) 3.83 -3.06 -2.71 -2.48 -2.84 0.54", "Ga 60 (5 O) 3.91 -17.3 -18.0 -18.2 -18.7 0.71", "O 133 (In2Ga) 3.94 5.46 5.23 4.89 5.45 0.34", "O 83 (Ga3) 3.94 5.12 4.93 4.59 5.12 0.55"]}, "run_times": ["r²SCAN ground state, with core levels and field gradients, in VASP, 2 runs (180 to 181 atoms): 622 to 780 s each on 16 vCPUs (AMD EPYC, Intel Xeon).", "LAK ground state, with core levels and field gradients, in VASP (181 atoms): 952 s on 16 vCPUs (AMD EPYC).", "HSE06 ground state, with core levels and field gradients, in VASP (181 atoms): 2,807 s on 16 vCPUs (Intel Xeon)."]}